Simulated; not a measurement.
{"formula": "Mn2Mo3O8", "space_group": "P6_3mc", "property": "refractive index and optical absorption", "method": {"name": "r²SCAN+U by independent particles, moved to HSE06's gap, without excitons, local fields, phonons or spin–orbit coupling", "program": "dft", "known_error": "We have no test on magnets, and in our tests on 54 other crystals with direct gaps over 1.2 eV, it missed the refractive index measured below the gap by 3% on average."}, "notes": ["In a magnet one shift for all transitions is crude, and those within an ion's own shell, which colour many such crystals, are missing.", "The onsets share the error of HSE06's gap. In our tests on 44 magnetic insulators of 3d metals, HSE06 missed the measured gap, mostly an edge of absorption, by 0.7 eV on average, and was usually too wide.", "The remaining notes are on the crystal's structure and ground state.", "In our tests on oxides, the gap in r²SCAN with a U missed measured ones by 0.5 eV on average, and was about as often too wide as too narrow.", "r²SCAN+U can choose the wrong magnetic order, or give one to a crystal that really has none.", "A U works against bonds between atoms of Mo or W, and favours moments in their place: in our tests with r²SCAN, it removed the pairs of MoO₂'s measured structure, and took the real La₂Mo₂O₇ from 9 to 67 meV per atom above the hull. This crystal has such bonds, so its energy above the hull is probably too high."], "caution": "The crystal's structure or ground state is in some doubt; see the notes after the results.", "structure": {"cell": {"a": 5.799, "c": 10.303}, "sites": [["Mn", "2b", "1/3", "2/3", 0], ["Mn", "2b", "1/3", "2/3", 0.4381], ["Mo", "6c", 0.1453, 0.8547, 0.7021], ["O", "2a", 0, 0, 0.0637], ["O", "2b", "1/3", "2/3", 0.8031], ["O", "6c", 0.1644, 0.8356, 0.3159], ["O", "6c", 0.4876, 0.5124, 0.5929]], "relaxed_in": "r²SCAN+U (U = 1.7 eV on Mn and 2.7 eV on Mo)", "starting_structure": "a measured one from the Crystallography Open Database"}, "values": {"refractive_index_at_long_wavelengths": 2.61, "electronic_permittivity": 6.79, "refractive_index_at_589_nm": 2.83, "refractive_index_at_589_nm_by_polarisation": {"across c": 3.01, "along c": 2.42}, "birefringence_at_long_wavelengths": 0.46, "birefringence_at_589_nm": 0.593, "abbe_number": null, "onset_of_direct_absorption_at_1_per_μm_eV": 2.69, "onset_above_band_gap_eV": 0.07, "onset_of_direct_absorption_at_10_per_μm_eV": 2.98, "direct_absorption_at_589_nm_per_μm": 0, "efficiency_of_an_ideal_solar_cell_0.5_μm_thick_by_direct_absorption_percent": 8.8}, "measured": ["Measured: electronic permittivity 6.1 (single crystal, in the basal plane, oscillator fit of polarised infrared reflectivity)."], "ground_state": {"method": "r²SCAN+U", "program": "dft", "energy_above_hull_meV_per_atom": 72, "magnetic_order": "antiferromagnetic"}, "notes_on_the_results": {"notes": ["Every transition is moved up by 0.66 eV, which makes the least direct gap 2.64 eV, as in HSE06. That is also its band gap, to within 0.02 eV.", "The transition across r²SCAN+U's least direct gap, at M, is forbidden or nearly so: its Kane energy 2|p|²/m is under 0.01 eV. The first transition at that point whose mean Kane energy is 1 eV or more lies 1.43 eV higher.", "Some polarisation reaches 1 per μm at 2.68 eV, and at 2.76 eV all of them do, a spread of 0.08 eV. By axis, it is first reached at 2.68 eV across c and 2.76 eV along c.", "Up to 10 eV, the mean ε₂, smoothed, has peaks of 14 at 4.3 eV, 5.8 at 5.8 eV and 7.2 at 8.9 eV.", "The mean index rises by 0.2584 from 656 to 486 nm, for an Abbe number of 7.1, which doesn't count, since the crystal absorbs at or near those wavelengths.", "Sunlight (AM1.5G) offers 4.8 mA/cm² above the band gap of 2.62 eV, of which a film 500 nm thick on a mirror, with no reflection at its front, absorbs 4.1. With only the radiative loss of a perfect absorber with that gap, a film's efficiency would be 8.8%.", "The remaining notes are on the crystal's structure and ground state.", "Started from a learned potential's guess instead, DFT relaxes the crystal into another form, with space group P6_3mc and 12.45 Å³ per atom, which is 16 meV per atom lower, and which the energy above the hull doesn't count."]}, "run_times": {"this_property": ["HSE06 single point (26 atoms, 32 k-points, spin-polarised): 60 s on 16 vCPUs (AMD EPYC).", "r²SCAN+U single point with independent-particle optics, 2 runs (26 atoms, 192 k-points, spin-polarised): 73 s (1 k-point for the optics, 86 empty bands) and 30 min (119 empty bands) on 16 vCPUs (AMD EPYC).", "Together these used 8.6 vCPU-hours."]}}